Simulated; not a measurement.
{"formula": "Cs2Pa2USe6", "space_group": "C2/m", "property": "magnetic ground state among collinear orders", "method": {"name": "r²SCAN+rVV10", "program": "dft", "known_error": "On compounds of Ce, Yb and the actinides in our tests, it told rightly whether a magnet has a net moment or is an antiferromagnet in 29 of 41, and gave moments to 30 of 43 that have no magnetic order. Its competing phases and elements may have used any of our builds. Put on one zero, their energies agreed within 0.13 meV per atom in nine of ten, but about one magnetic run in fifty ended in another state."}, "notes": ["The moments are spins alone, and a site's is that within a sphere whose radius is about 0.4 of its atom's shortest bond.", "A label such as Se1 counts that element's sites, in the structure's order.", "The values with spin–orbit coupling rest on a further run, with no atom moved and the spins started along c. All the others leave it out. A small change in an actinide's spin doesn't show that the coupling matters little.", "The polarisation is averaged over about 0.1 eV.", "Few compounds of Pa have been made, so a missing competing phase is likelier than usual.", "A partly filled 5f shell has several states in r²SCAN, and a calculation can end in one that is up to 0.1 eV per atom above the lowest, with another gap and another ranking of the magnetic orders.", "The moments on protactinium and uranium are the spins alone, without the orbital moment, which opposes the spin and is usually as large or larger. The real moments on protactinium and uranium, and their order, may be quite different, or they may vanish.", "r²SCAN+rVV10 can give a metal moments that are too large, or that the real one lacks, and can choose the wrong order."], "caution": "Some of these results are doubtful; see the notes after them.", "values": {"magnetic_order": "ferromagnetic", "kind_of_order_is_decided_in_this_method": false, "net_moment_μB_per_formula_unit": 6.0, "magnetisation_T": 0.18, "site_moments_μB": {"Pa": 1.23, "U": 2.63, "Se1": -0.03, "Se2": -0.04}, "spin_polarisation_at_fermi_level_percent": 100, "whole_band_gap_of_the_insulating_spin_eV": 2.91, "with_spin_orbit": {"sizes_of_spin_moments_μB": {"Pa": 1.12, "U": 2.49}, "net_spin_moment_μB_per_formula_unit": 5.74}, "without_it_on_the_same_k_points": {"sizes_of_spin_moments_μB": {"Pa": 1.23, "U": 2.63}, "net_spin_moment_μB_per_formula_unit": 6.0}, "list_of_orders": [{"order": "parallel spins", "energy_meV_per_magnetic_atom": 0}, {"order": "spins opposed in none of the Pa–Pa pairs at 4.12 Å, none of the Pa–U pairs at 4.20 Å, none at 4.26 Å and all of the Pa–Pa pairs at 8.87 Å", "energy_meV_per_magnetic_atom": 0.5}, {"order": "spins opposed in none of the Pa–Pa pairs at 4.12 Å, half of the Pa–U pairs at 4.20 Å, none at 4.26 Å and none of the Pa–Pa pairs at 8.87 Å", "energy_meV_per_magnetic_atom": 22}, {"order": "Pa opposed to U (spins opposed in none of the Pa–Pa pairs at 4.12 Å, all of the Pa–U pairs at 4.20 Å, all at 4.26 Å and none of the Pa–Pa pairs at 8.87 Å)", "energy_meV_per_magnetic_atom": 40}, {"order": "spins opposed in all of the Pa–Pa pairs at 4.12 Å, half of the Pa–U pairs at 4.20 Å, none at 4.26 Å and none of the Pa–Pa pairs at 8.87 Å", "energy_meV_per_magnetic_atom": 49}]}, "structure": {"cell": {"a": 7.32, "b": 12.63, "c": 8.873, "beta": 105.55}, "sites": [["Cs", "4g", 0, 0.1675, 0], ["Pa", "4h", 0, 0.3369, 0.5], ["U", "2c", 0, 0, 0.5], ["Se", "4i", 0.2728, 0, 0.3076], ["Se", "8j", 0.229, 0.1701, 0.6868]], "relaxed_in": "r²SCAN+rVV10", "starting_structure": "a calculated one from the Alexandria database"}, "ground_state": {"method": "r²SCAN+rVV10", "program": "dft", "energy_above_hull_meV_per_atom": 28}, "notes_on_the_results": {"notes": ["By their coarse meshes of k-points, the list's energies can be several meV off.", "The magnetic order is undecided, since the lowest states are too close to rank with confidence. One of them has opposed spins and no net moment, and the values are for another.", "This is the lowest state found from 15 collinear starts. The list's distances and energies, per Pa or U atom, are from rougher runs with fewer k-points, on the structure relaxed from parallel spins. With the two compared states relaxed and with the full k-points, the best other state lies 0.4 meV per Pa or U atom higher. The list leaves out further states, from +29 up.", "It is a half-metal, with its gap in the minority spin. r²SCAN puts the filled 5f levels of protactinium and uranium too high and the empty ones too low, which can close a gap, and then makes its magnetic order and spin polarisation unreliable.", "Spin–orbit coupling takes the ground state's density of states at the Fermi level from 0.27 to 0.36 per eV per atom."]}}